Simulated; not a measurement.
{"step": "Ti(NH)F* + H* → Ti(NH)* + HF*", "face": "TiN(100)", "about": "Part of a network of reactions for the thermal atomic layer deposition of TiN on itself. The slab was cut from the crystal at rev-vdW-DF2's lattice (a = 4.230 Å), and is 6.4 Å thick, with its lowest 50% of atoms held and N and Ti outermost. In rev-vdW-DF2 it had the lowest surface energy of 6 endings with the film's own formula, of 6 low-index faces that aren't polar, each in its smallest cell. In rev-vdW-DF2's tests of this slab with Cl, CO and an adatom, a finer k-mesh than the energies' moved an energy of adsorption by up to 0.03 eV (1.4%), a wider cell (where the site was the same) by 0.010 eV (0.5%), and more held layers by 0.12 eV (6.2%), where the percentages are of those energies' mean size. Its low work function can bring the program's warning of density in the vacuum, but 7.5 Å more vacuum moved the energies of NH₃, NH₂ and Br by under 0.001 eV (0.1% of their binding). Vibrations are taken on a rigid slab, so by the reduced mass the stretch of a bond to one of its N, other than H's, can be a quarter or more too low.", "method": "Plane-wave PAW DFT in our DFT code. rev-vdW-DF2 made the structures and vibrations, from starts that learned potentials proposed, and r²SCAN+rVV10, optB88-vdW and RPBE are single points on those structures. optB88-vdW is close kin to rev-vdW-DF2, so their agreement shows little, and RPBE has no dispersion, so it binds large fragments too weakly. A star marks what is adsorbed. Each fragment is alone in its cell on a clean face, where a film that grows is crowded and rough. Energies are electronic, with no zero-point energy unless they say so. The slab is Ti48N48, with its lowest 48 atoms held, in a cell of 1.07 nm² by 22.5 Å, with a dipole correction. Its k-mesh is 2×2 shifted for structures and 3×3 for energies, which are extrapolated from a Gaussian smearing of 0.2 eV. Each energy had a search for lower electronic states. rev-vdW-DF2's also tested for a magnet, and the other methods have spin only where it found one. Wavenumbers are with the slab held still, so by the reduced mass the stretch of a bond to one of its atoms is too low, by up to about half where that atom is much the lighter. Reactants and products are each at their lowest found, and apart, from runs that aren't among those timed here. Atoms count as bonded within 1.22 times the sum of their covalent radii plus 0.1 Å, and hollows of different stacking aren't told apart.", "search": "The learned potential PET-MAD began 18 scans and 40 guesses with the bonds half made, and refined the lowest, which it also tried at 24 other places. Another learned potential climbed from 32 copies of the lowest tops. DFT tried 3 of the lowest paths, and a lower one may exist. Moves between sites and conformers are taken to be faster than the step. One calculator jumped between all these structures, which is the likely cause of any warning on its trajectory's energy.", "known_errors": ["Against 15 barriers of small molecules on Ru, Rh, Ir and NiAl, derived from measurements (three are those of functionals that match molecular beams, one of them RPBE), the mean absolute error was 0.41 eV (46% of the mean size) in rev-vdW-DF2, 0.50 (55%) in r²SCAN+rVV10, 0.35 (39%) in optB88-vdW and 0.16 (18%) in RPBE. On average rev-vdW-DF2 put the 7 from the gas 0.56 eV (77%) too low, the 5 splittings on the surface 0.29 eV (31%) too low and the 3 recombinations 0.28 eV (22%) too high. In rev-vdW-DF2, 29 differences between them of over 0.2 eV (0.87 on average) were 58% off, and 86% had the right sign. So rev-vdW-DF2 missed our pass mark (0.2 eV and 25%, with differences under 50% off and 85% right in sign). RPBE met it. Trends between faces are barely tested. No measured case had a halogen, a precursor or a large ligand, or was on Mo or a silicide.", "In all 26 whole reactions that were checked against tabulated enthalpies (of metal halides, carbonyls and RuO₄), all four methods put the way from the gaseous precursor to the film too far uphill, by a mean 1.6 to 1.9 eV a molecule (47% to 57% of the mean size). Their spread doesn't show this error, and how it's shared among the steps is unknown.", "A random 162 steps were searched again on PET-MAD alone, about three times as hard and from another seed. In rev-vdW-DF2 its top was over 0.1 eV lower (about 14% of a typical barrier) in 24, and that much higher in 11. Only 10 of the lower ones were converged saddles that lead to the products, and those were at most 0.5 eV lower.", "As a test of the program alone, VASP made r²SCAN+rVV10 single points on the same structures for 1099 steps of smaller fragments without spin. Its barriers differed from our DFT code's by a mean 0.004 eV (0.6% of their mean size), and by at most 0.03."], "outcome": "The top is a saddle that was converged on DFT's forces, with a negative curvature along its mode. DFT relaxations from its two sides gave the structures before and after it. Those could stop at 0.05 eV/Å, so either may be a shelf and no true minimum.", "top_above_the_reactants_eV": {"rev-vdW-DF2": 2.27, "r²SCAN+rVV10": 2.65, "optB88-vdW": 2.43, "RPBE": 2.19, "range": "0.46 eV, 19% of their mean size (0.38 eV without RPBE)"}, "rates": {"about": "By transition-state theory, at kT/h over the highest in free energy of the top and the two sides, with no tunnelling, diffusion or count of equivalent paths. Where two fragments meet, a constant is per site, and is to be multiplied by both coverages. The adsorbate's atoms vibrate harmonically on a rigid slab, with imaginary modes and those under 50 cm⁻¹ raised to that, which understates the entropy of what is loosely bound.", "°C": [200, 300, 400], "forward": {"rev-vdW-DF2_zero_point_change_to_the_top_eV": 0.05, "rev-vdW-DF2_prefactor_over_the_top_at_300_°C_per_s": "2.6e+13", "log10_rate_constant_per_s": {"rev-vdW-DF2": [-11.3, -7.0, -3.9], "r²SCAN+rVV10": [-15.5, -10.4, -6.8], "optB88-vdW": [-13.1, -8.4, -5.2], "RPBE": [-10.5, -6.3, -3.4], "range": [5.0, 4.1, 3.4], "range_without_RPBE": [4.2, 3.4, 2.9]}}}, "in_rev-vdW-DF2": {"apart": {"Ti(NH)F*": "Ti to 1 N and 4 Ti; F to 1 Ti; N to 1 Ti", "H*": "H to 1 Ti", "Ti(NH)*": "Ti to 1 N and 4 Ti; N to 1 Ti"}, "along_the_path": {"before": {"eV_against_the_top_on_the_structures_mesh": -1.98, "parting_Ti1–F2_Å": 1.95, "forming_F2–H5_Å": 2.22, "bonded": "Ti to 1 N and 4 Ti; F to 1 Ti; N to 1 Ti; H to 1 N"}, "top": {"eV_against_the_top_on_the_structures_mesh": 0.0, "parting_Ti1–F2_Å": 3.7, "forming_F2–H5_Å": 1.0, "bonded": "Ti to 1 N and 4 Ti; N to 1 Ti"}, "after": {"eV_against_the_top_on_the_structures_mesh": -0.03, "parting_Ti1–F2_Å": 4.22, "forming_F2–H5_Å": 1.04, "bonded": "Ti to 1 N and 4 Ti; F to 1 Ti; N to 1 Ti"}}, "at_the_top": {"bonds_to_the_slab_Å": {"Ti1–N(s)": [1.9], "Ti1–Ti(s)": [2.82, 2.95, 3.04, 3.11], "N3–Ti(s)": [2.06]}, "own_bonds_Å": {"Ti1–N3": 1.8, "N3–H4": 1.02, "F2–H5": 1.0}, "bader_charge_e": -0.03, "bader_charges_e": {"Ti1": 1.07, "F2": -0.79, "N3": -1.33, "H4": 0.37, "H5": 0.64}, "work_function_eV": {"clean": 3.17, "with_it": 3.46}, "d_band_centre_of_the_bonded_atoms_when_clean_eV": 0.79, "largest_move_of_a_slab_atom_Å": 0.21, "wavenumbers_cm-1": "69i 64 83 137 157 192 225 303 343 474 742 848 870 2564 3430", "structure_Å": "Ti1 0.00 0.00 1.94; F2 -3.45 1.26 2.42; N3 1.77 0.29 2.08; H4 2.51 0.45 2.77; H5 -2.95 1.44 1.57; Ti(s) -2.24 -0.55 -0.15; Ti(s) -0.49 2.09 -0.08; Ti(s) 2.06 0.34 0.04; Ti(s) 0.34 -2.24 -0.09; N(s) -0.10 -0.08 0.04"}}, "notes": ["HF* has no energy, as it relaxed to F* + H*."], "doubts": ["Some of these results are doubtful; see the notes after them."], "notes_on_the_results": {"doubts": ["No minimum was found for HF on this face, so the barrier leaves out the products. With HF as a gas they lie 2.80 eV above the reactants in rev-vdW-DF2, and 0.53 eV above this top, so freeing it takes at least that much more."]}, "run_times": ["a search for a fragment's poses with the learned potential PET-MAD (100 atoms): 370 s on 16 vCPUs (Intel Xeon).", "a search for a step's saddles with the learned potential PET-MAD (101 atoms): 1,422 s on 16 vCPUs (AMD EPYC).", "rev-vdW-DF2 search for a saddle and its ends in our DFT code, with the learned potential PET-MAD choosing the steps, 2 runs (101 atoms): 443 to 1,896 s each on 16 vCPUs (AMD EPYC, Intel Xeon).", "rev-vdW-DF2 relaxation of a slab in our DFT code (96 atoms): 72 s on 16 vCPUs (Intel Xeon).", "rev-vdW-DF2 single point on a slab in our DFT code, with a search for lower electronic states, 3 runs (96 to 101 atoms): 50 to 317 s each on 16 vCPUs (AMD EPYC, Intel Xeon).", "r²SCAN+rVV10 single point on a slab in our DFT code, with a search for lower electronic states, 2 runs (96 to 101 atoms): 131 to 206 s each on 16 vCPUs (AMD EPYC, Intel Xeon).", "optB88-vdW single point on a slab in our DFT code, with a search for lower electronic states, 2 runs (96 to 101 atoms): 105 to 109 s each on 16 vCPUs (AMD EPYC, Intel Xeon).", "RPBE single point on a slab in our DFT code, with a search for lower electronic states, 2 runs (96 to 101 atoms): 47 to 288 s each on 16 vCPUs (Intel Xeon).", "searches for saddles and their ends with a learned potential, and not DFT (101 atoms): 31 s on one shared H100.", "rev-vdW-DF2 force constants of an adsorbate by finite differences in our DFT code (101 atoms): 462 s on 16 vCPUs (AMD EPYC)."]}